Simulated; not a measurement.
{"formula": "RbIn5S8", "space_group": "C2/m", "property": "self-trapping of a carrier as a small polaron", "of": {"carrier": "electron"}, "method": {"name": "r²SCAN supercell at one k-point, searched from several distortions in PBEsol, with the carrier's self-interaction avoided by taking its energy from an orbital of the distorted, neutral cell and its forces from a run with a twentieth of it", "program": "VASP 6.6.1, with our DFT code for the permittivities", "known_error": "In 34 cases in oxides and halides, of which only three were free holes, it agreed with measurement on whether a carrier traps itself."}, "notes": ["A starting distortion around a single atom was calculated for In, and for no other element.", "Only a few of the crystal's bonds and sites were distorted, so a trap elsewhere isn't ruled out.", "The remaining notes are on the crystal's structure and ground state.", "The gap in r²SCAN is typically 20 to 30% too narrow, by our tests."], "structure": {"cell": {"a": 19.122, "b": 3.883, "c": 9.346, "beta": 103.11}, "sites": [["Rb", "2a", 0, 0, 0], ["In", "2d", 0, 0.5, 0.5], ["In", "4i", 0.1484, 0, 0.4224], ["In", "4i", 0.2111, 0, 0.8389], ["S", "4i", 0.0837, 0, 0.6313], ["S", "4i", 0.2634, 0, 0.3469], ["S", "4i", 0.3345, 0, 0.0209], ["S", "4i", 0.4264, 0, 0.705]], "relaxed_in": "r²SCAN", "starting_structure": "a calculated one from the Materials Project"}, "values": {"trapping_energy_eV": 0.0}, "ground_state": {"method": "r²SCAN", "program": "our DFT code", "energy_above_hull_meV_per_atom": 0, "magnetic_order": "none"}, "notes_on_the_results": {"notes": ["The supercell has 56 atoms, and its images lie 11.2 Å apart. In that cell, at one mean-value k-point, away from Γ, VASP relaxed four starting distortions with PBEsol, in which none bound the electron, and then the likeliest of them with r²SCAN. In r²SCAN, at that k-point, the undistorted cell's lowest empty orbital is 63% on In and 36% on S, counting only what lies within spheres about the atoms, which would miss much of it if it is s-like.", "No self-trapped electron was found. From the likeliest starting structure it spread too far to count as localised in both functionals, even when the forces that it exerts on the atoms were artificially increased. So the trapping energy is given as 0. A large polaron, wider than the cell, isn't ruled out."]}, "run_times": {"this_property": ["Our DFT code, r²SCAN single point (14 atoms, 24 k-points): 11 s on 4 vCPUs (Intel Xeon).", "Our DFT code, r²SCAN DFPT Γ-point phonons, permittivity and Born charges with their ground state (14 atoms, 60 k-points, further k-points of its own for the field's response): 54 s on 16 vCPUs (AMD EPYC).", "Our DFT code, r²SCAN DFPT Γ-point phonons with their ground state (14 atoms, 192 k-points): 65 s on 16 vCPUs (AMD EPYC).", "pydefect, finite-size charge corrections, 4 runs: 2 to 3 s each on 4 vCPUs, summing to 10 s."]}}